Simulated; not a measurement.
{"step": "C2H5* → CH3CH* + H*", "face": "CoSi₂(111)", "about": "Part of a network of reactions for the thermal atomic layer deposition of CoSi2 on itself. The slab was cut from the crystal at rev-vdW-DF2's lattice (a = 5.349 Å), and is 10.7 Å thick, with its lowest 50% of atoms held and Si outermost. In rev-vdW-DF2 it had the lowest surface energy of 18 endings of 9 low-index faces that aren't polar, each in its smallest cell, at chemical potentials midway between those of the film's equilibria with its two neighbouring solids. In rev-vdW-DF2's tests of this slab with Cl, CO and an adatom, a finer k-mesh than the energies' moved an energy of adsorption by up to 0.02 eV (1.6%), a wider cell (where the site was the same) by 0.01 eV (1.2%), and more held layers by 0.09 eV (7.5%), where the percentages are of those energies' mean size.", "method": "Plane-wave PAW DFT in our DFT code. rev-vdW-DF2 made the structures and vibrations, from starts that learned potentials proposed, and r²SCAN+rVV10, optB88-vdW and RPBE are single points on those structures. optB88-vdW is close kin to rev-vdW-DF2, so their agreement shows little, and RPBE has no dispersion, so it binds large fragments too weakly. A star marks what is adsorbed. Each fragment is alone in its cell on a clean face, where a film that grows is crowded and rough. Energies are electronic, with no zero-point energy unless they say so. The slab is Co36Si72, with its lowest 54 atoms held, in a cell of 1.12 nm² by 27.5 Å, with a dipole correction. Its k-mesh is 2×2 shifted for structures and 3×3 shifted for energies, which are extrapolated from a Gaussian smearing of 0.2 eV. Each energy had a search for lower electronic states. rev-vdW-DF2's also tested for a magnet, and the other methods have spin only where it found one. Wavenumbers are with the slab held still, so by the reduced mass the stretch of a bond to one of its atoms is too low, by up to about half where that atom is much the lighter. Reactants and products are each at their lowest found, and apart, from runs that aren't among those timed here. Atoms count as bonded within 1.22 times the sum of their covalent radii plus 0.1 Å, and hollows of different stacking aren't told apart.", "search": "The learned potential PET-MAD began 18 scans and 40 guesses with the bonds half made, and refined the lowest, which it also tried at 24 other places. Another learned potential climbed from 32 copies of the lowest tops. DFT tried 1 of the lowest paths, and a lower one may exist. Moves between sites and conformers are taken to be faster than the step. One calculator jumped between all these structures, which is the likely cause of any warning on its trajectory's energy.", "known_errors": ["Against 15 barriers of small molecules on Ru, Rh, Ir and NiAl, derived from measurements (three are those of functionals that match molecular beams, one of them RPBE), the mean absolute error was 0.41 eV (46% of the mean size) in rev-vdW-DF2, 0.50 (55%) in r²SCAN+rVV10, 0.35 (39%) in optB88-vdW and 0.16 (18%) in RPBE. On average rev-vdW-DF2 put the 7 from the gas 0.56 eV (77%) too low, the 5 splittings on the surface 0.29 eV (31%) too low and the 3 recombinations 0.28 eV (22%) too high. In rev-vdW-DF2, 29 differences between them of over 0.2 eV (0.87 on average) were 58% off, and 86% had the right sign. So rev-vdW-DF2 missed our pass mark (0.2 eV and 25%, with differences under 50% off and 85% right in sign). RPBE met it. Trends between faces are barely tested. No measured case had a halogen, a precursor or a large ligand, or was on Mo or a silicide.", "A random 162 steps were searched again on PET-MAD alone, about three times as hard and from another seed. In rev-vdW-DF2 its top was over 0.1 eV lower (about 14% of a typical barrier) in 24, and that much higher in 11. Only 10 of the lower ones were converged saddles that lead to the products, and those were at most 0.5 eV lower.", "As a test of the program alone, VASP made r²SCAN+rVV10 single points on the same structures for 1099 steps of smaller fragments without spin. Its barriers differed from our DFT code's by a mean 0.004 eV (0.6% of their mean size), and by at most 0.03."], "outcome": "The top is a saddle that was converged on DFT's forces, with a negative curvature along its mode. DFT relaxations from its two sides gave the structures before and after it. Those could stop at 0.05 eV/Å, so either may be a shelf and no true minimum.", "top_above_the_reactants_eV": {"rev-vdW-DF2": 0.66, "r²SCAN+rVV10": 0.58, "optB88-vdW": 0.76, "RPBE": 0.79, "range": "0.21 eV, 30% of their mean size (0.18 eV without RPBE)"}, "reaction_energy_eV": {"rev-vdW-DF2": 0.29, "r²SCAN+rVV10": 0.19, "optB88-vdW": 0.38, "RPBE": 0.4, "range": "0.21 eV, 67% of their mean size (0.19 eV without RPBE)", "signs": "agree"}, "rates": {"about": "By transition-state theory, at kT/h over the highest in free energy of the top and the two sides, with no tunnelling, diffusion or count of equivalent paths. Where two fragments meet, a constant is per site, and is to be multiplied by both coverages. The adsorbate's atoms vibrate harmonically on a rigid slab, with imaginary modes and those under 50 cm⁻¹ raised to that, which understates the entropy of what is loosely bound.", "°C": [200, 300, 400], "forward": {"rev-vdW-DF2_zero_point_change_to_the_top_eV": -0.14, "rev-vdW-DF2_prefactor_over_the_top_at_300_°C_per_s": "1.4e+12", "log10_rate_constant_per_s": {"rev-vdW-DF2": [6.6, 7.6, 8.3], "r²SCAN+rVV10": [7.4, 8.3, 8.9], "optB88-vdW": [5.5, 6.7, 7.6], "RPBE": [5.2, 6.5, 7.3], "range": [2.2, 1.8, 1.6], "range_without_RPBE": [1.9, 1.6, 1.3]}}, "backward": {"rev-vdW-DF2_zero_point_change_to_the_top_eV": -0.02, "rev-vdW-DF2_prefactor_over_the_top_at_300_°C_per_s": "7.9e+12", "log10_rate_constant_per_s": {"rev-vdW-DF2": [9.1, 9.8, 10.3], "r²SCAN+rVV10": [8.9, 9.7, 10.2], "optB88-vdW": [9.0, 9.7, 10.2], "RPBE": [9.0, 9.7, 10.2], "range": [0.2, 0.1, 0.1], "range_without_RPBE": [0.2, 0.1, 0.1]}}}, "in_rev-vdW-DF2": {"apart": {"C2H5*": "C to 1 Si", "CH3CH*": "C to 1 Co and 1 Si", "H*": "H to 1 Co and 1 Si"}, "along_the_path": {"before": {"eV_against_the_top_on_the_structures_mesh": -0.41, "parting_C1–H3_Å": 1.15, "bonded": "C to 1 Si"}, "top": {"eV_against_the_top_on_the_structures_mesh": 0.0, "parting_C1–H3_Å": 1.73, "bonded": "C to 1 Co and 1 Si; H to 1 Co and 1 Si"}, "after": {"eV_against_the_top_on_the_structures_mesh": -0.03, "parting_C1–H3_Å": 2.08, "bonded": "C to 1 Co and 1 Si; H to 1 Co and 1 Si"}}, "at_the_top": {"bonds_to_the_slab_Å": {"C1–Si(s)": [1.85], "C1–Co(s)": [2.17], "H3–Co(s)": [1.54], "H3–Si(s)": [1.9]}, "own_bonds_Å": {"C1–H2": 1.1, "C1–C4": 1.51, "C4–H5": 1.1, "C4–H6": 1.1, "C4–H7": 1.1}, "bader_charge_e": -0.88, "bader_charges_e": {"C1": -0.81, "H2": 0.03, "H3": -0.16, "C4": 0.04, "H5": 0.01, "H6": 0.02, "H7": 0.0}, "work_function_eV": {"clean": 5.15, "with_it": 4.73}, "d_band_centre_of_the_bonded_atoms_when_clean_eV": -1.26, "largest_move_of_a_slab_atom_Å": 0.27, "wavenumbers_cm-1": "626i 108 159 224 276 336 499 576 930 963 1018 1064 1237 1354 1421 1427 1751 2918 2962 2970 2994", "structure_Å": "C1 0.00 0.00 1.45; H2 -0.50 0.89 1.86; H3 1.21 1.13 0.97; C4 0.69 -0.84 2.50; H5 1.10 -1.77 2.08; H6 -0.04 -1.12 3.28; H7 1.51 -0.29 2.99; Co(s) 1.02 0.48 -0.41; Si(s) -0.99 -0.70 0.06; Si(s) 1.03 2.75 0.00"}}, "run_times": ["a search for a fragment's poses with the learned potential PET-MAD (115 atoms): 336 s on 16 vCPUs (AMD EPYC).", "a search for a step's saddles with the learned potential PET-MAD (115 atoms): 1,056 s on 16 vCPUs (AMD EPYC).", "rev-vdW-DF2 search for a saddle and its ends in our DFT code, with the learned potential PET-MAD choosing the steps (115 atoms): 388 s on 16 vCPUs (AMD EPYC).", "rev-vdW-DF2 relaxation of a slab in our DFT code (108 atoms): 32 s on 16 vCPUs (AMD EPYC).", "rev-vdW-DF2 single point on a slab in our DFT code, with a search for lower electronic states, 3 runs (108 to 115 atoms): 19 to 400 s each on 16 vCPUs (AMD EPYC).", "r²SCAN+rVV10 single point on a slab in our DFT code, with a search for lower electronic states, 2 runs (108 to 115 atoms): 115 to 211 s each on 16 vCPUs (AMD EPYC).", "optB88-vdW single point on a slab in our DFT code, with a search for lower electronic states, 2 runs (108 to 115 atoms): 45 to 78 s each on 16 vCPUs (AMD EPYC).", "RPBE single point on a slab in our DFT code, with a search for lower electronic states, 2 runs (108 to 115 atoms): 34 to 63 s each on 16 vCPUs (AMD EPYC).", "searches for saddles and their ends with a learned potential, and not DFT (115 atoms): 24 s on one shared H100.", "rev-vdW-DF2 force constants of an adsorbate by finite differences in our DFT code, 2 runs (115 atoms): 422 to 538 s each on 16 vCPUs (AMD EPYC)."]}